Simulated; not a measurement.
{"material": "Cmcm ZrSi₂(001) on Pm-3m MgPd(110)", "family": "joints between two conductors", "design": {"substrate": "MgPd", "film": "ZrSi2", "fit": 1}, "method": "One abrupt interface between two stoichiometric slabs in vacuum, at 0 K, with the film strained to the substrate. Indices are on the axes of each space group's standard setting. Each crystal was relaxed beforehand in r²SCAN+rVV10 in VASP. The learned potential PET-MAD ranked its faces and endings, and with D3 chose the arrangement, and but for magnetic metals and some other magnets set the film's thinning and inner displacements and each slab's far face, which DFT holds as they are. r²SCAN+rVV10 in our DFT code (PAW, 480 eV, dipole correction) relaxed up to 6 Å on each side of the interface, and the same atoms of each slab alone, for up to three pairs of endings. The values are those of the pair with the highest work of separation less the cost of its two cuts, which is the potential's less what the bare slabs gain in DFT.", "check_against_measurements": {"summary": "The works were compared with published values for 30 pairs. The 6 pairs of solid elements, whose values rest on estimated surface energies, were 0.27 J/m² off (root mean square), but the 24 of a metal on a carbide, nitride or boride, mostly measured as liquid drops and then raised by 28% (the median by which the solid metals' calculated surface energies exceed their liquids' measured surface tensions), were 1.3 J/m² too high on average, and their differences hardly beat predicting none (1.15 against 1.26 J/m²). The work functions of 41 faces, nearly all of elements, were 0.31 eV off, and 0.11 eV too low on average. Works between other compounds, and the distance, are unchecked. About a fifth of the library was added after this comparison: most of its magnets, ordered alloys and semimetals, every crystal of over 24 atoms, and those with Pr, Nd or a noble gas.", "properties": {"work of separation": {"bar": "missed, with an error in a change of 1.18 J/m², against a bar of 0.45 and 1.44 for predicting no change", "least_change_taken_as_resolved": "1.45 J/m²"}, "contact potential": {"bar": "missed, with an error in a change of 0.41 eV, against a bar of 0.30 and 0.82 for predicting no change", "least_change_taken_as_resolved": "0.45 eV"}}}, "warnings": ["Nothing tests how far the two crystals would react in time, or whether this interface could be grown. Other faces, endings or oxygen contents can give very different values."], "caution": "Some of these results are doubtful; see the notes after them.", "substrate": {"formula": "MgPd", "space_group": "Pm-3m", "lattice_lengths_A": [3.142, 3.142, 3.142], "face": "(110)", "cells_in_the_ending": 1, "outer_planes_before_relaxing": "MgPd, MgPd at 2.2 Å", "on_the_relaxed_bare_face": "each element's outermost atom lies at a depth of 0.0 Å for Mg and 0.3 Å for Pd", "bare_work_function_eV": 4.21}, "film": {"formula": "ZrSi2", "space_group": "Cmcm", "lattice_lengths_A": [3.682, 14.811, 3.664], "face": "(001)", "cells_in_the_ending": 1, "outer_planes_before_relaxing": "ZrSi₂, ZrSi₂ at 1.8 Å", "on_the_relaxed_bare_face": "each element's outermost atom lies at a depth of 0.0 Å for Si and 0.2 Å for Zr", "note": "The lattice lengths are the unstrained crystal's, and the bare levels the strained film's.", "bare_work_function_eV": 4.51}, "fit": "3 cells of ZrSi₂(001) on 6 of MgPd(110), with [3-10] along [2-21], in 83.8 Å² and 135 atoms; the film is strained by +3.9% and −1.5% in the plane and −0.4% along its normal", "values": {"work_of_separation_J_per_m2": 2.42, "shortest_distance_across_A": 2.38, "contact_potential_eV": 0.3}, "standard_errors": {}, "definitions": {"work_of_separation_J_per_m2": "The energy to part the interface into two relaxed slabs, with the film still strained.", "shortest_distance_across_A": "The shortest distance between an atom of the substrate and one of the film.", "contact_potential_eV": "The film's work function less the substrate's, on the bare faces that join."}, "search": ["the learned potential PET-MAD, with D3's dispersion, relaxed 32 placings, and has a work of separation of 2.70 J/m² for this one", "MgPd ends, before relaxing and in one cell of its face, in MgPd, MgPd at 2.2 Å", "ZrSi₂ ends, before relaxing and in one cell of its face, in ZrSi₂, ZrSi₂ at 1.8 Å"], "other_endings": [], "bonding": "shortest distance across 2.38 Å (Si–Pd, the film's atom first); contacts within 1.17 times their covalent radii and 0.7 Å of both atoms' shortest: Si–Pd 10.7 per nm² at 2.38–2.61 Å, Si–Mg 8.4 per nm² at 2.62–2.95 Å, Zr–Pd 6.0 per nm² at 2.80–3.06 Å, Zr–Mg 4.8 per nm² at 2.96–3.27 Å", "structure": {"cell_A": [[3.142, 8.887, 0.0], [-9.427, 0.0, 0.0], [0.0, 0.0, 38.4]], "symbols": "Mg Pd Mg Pd Mg Pd Mg Pd Mg Pd Mg Pd Mg Pd Mg Pd Mg Pd Mg Pd Mg Pd Mg Pd Mg Pd Mg Pd Mg Pd Mg Pd Mg Pd Mg Pd Mg Pd Mg Pd Mg Pd Mg Pd Mg Pd Mg Pd Mg Pd Mg Pd Mg Pd Mg Pd Mg Pd Mg Pd Mg Pd Mg Pd Mg Pd Mg Pd Mg Pd Mg Pd Zr Si Si Zr Si Si Zr Si Si Zr Si Si Zr Si Si Zr Si Si Zr Si Si Zr Si Si Zr Si Si Zr Si Si Zr Si Si Zr Si Si Zr Si Si Zr Si Si Zr Si Si Zr Si Si Zr Si Si Zr Si Si Zr Si Si Zr Si Si Zr Si Si", "substrate_atoms": 72, "positions_from_the_learned_potential_A": [[-6.28, 2.22, 6.95], [-4.71, 0.0, 7.18], [-3.14, 8.89, 9.28], [-4.71, 2.22, 9.24], [-6.28, 2.22, 11.46], [-4.71, 0.0, 11.46], [-6.28, 0.01, 13.64], [-4.72, 2.25, 13.67], [-6.35, 2.24, 15.9], [-4.78, 0.08, 15.87], [-6.18, 0.01, 18.33], [-4.73, 2.34, 18.04], [-6.28, 6.67, 6.95], [-4.71, 4.44, 7.18], [-6.28, 4.44, 9.28], [-4.71, 6.66, 9.24], [-6.28, 6.67, 11.46], [-4.71, 4.44, 11.46], [-6.28, 4.46, 13.65], [-4.68, 6.66, 13.67], [-6.25, 6.67, 15.85], [-4.7, 4.48, 15.84], [-6.43, 4.39, 17.9], [-4.77, 6.76, 18.16], [-3.14, 2.22, 6.95], [-1.57, 0.0, 7.18], [0.0, 8.89, 9.28], [-1.57, 2.22, 9.24], [-3.14, 2.22, 11.46], [-1.57, 0.0, 11.46], [-3.16, 0.0, 13.68], [-1.56, 2.2, 13.66], [-3.13, 2.23, 15.86], [1.6, 8.86, 15.83], [-3.14, 0.01, 17.94], [-1.58, 2.14, 18.12], [-3.14, 6.67, 6.95], [-1.57, 4.44, 7.18], [-3.14, 4.44, 9.28], [-1.57, 6.66, 9.24], [-3.14, 6.67, 11.46], [-1.57, 4.44, 11.46], [-3.14, 4.45, 13.66], [-1.57, 6.67, 13.71], [-3.1, 6.69, 15.97], [-1.57, 4.42, 15.83], [-3.12, 4.55, 18.03], [-0.96, 6.47, 19.19], [-0.0, 2.22, 6.95], [-7.86, 0.0, 7.18], [-6.28, 8.89, 9.28], [-7.86, 2.22, 9.24], [0.0, 2.22, 11.46], [-7.86, 0.0, 11.46], [-6.26, 8.88, 13.67], [-7.86, 2.23, 13.67], [0.04, 2.21, 15.9], [-4.62, 8.87, 15.85], [-9.31, 0.07, 17.95], [-8.03, 2.27, 18.72], [-0.0, 6.67, 6.95], [-7.86, 4.44, 7.18], [0.0, 4.44, 9.28], [1.57, 6.66, 9.24], [-0.0, 6.67, 11.46], [-7.86, 4.44, 11.46], [-0.02, 4.45, 13.64], [1.55, 6.68, 13.68], [-0.05, 6.67, 15.98], [1.52, 4.48, 15.78], [-0.08, 4.33, 18.03], [1.69, 6.66, 18.08], [1.92, 8.29, 31.15], [-6.1, 2.63, 31.45], [-0.55, 2.1, 31.12], [-8.08, 3.44, 29.54], [-3.04, 0.34, 29.42], [-8.85, 0.68, 29.47], [1.93, 8.3, 27.61], [-6.39, 2.42, 27.63], [-0.46, 2.17, 27.59], [-8.11, 3.42, 25.8], [-2.99, 0.38, 25.8], [-8.86, 0.67, 25.8], [1.92, 8.29, 24.0], [-6.38, 2.44, 23.98], [-0.45, 2.16, 23.97], [-8.06, 3.42, 22.04], [-3.04, 0.37, 22.24], [-8.87, 0.67, 22.11], [1.8, 8.29, 20.48], [-6.07, 2.51, 20.1], [-0.47, 2.09, 20.32], [-5.42, 5.33, 31.15], [-0.86, 8.55, 31.45], [-4.74, 8.03, 31.12], [-5.99, 0.48, 29.54], [2.2, 6.27, 29.42], [-3.61, 6.6, 29.47], [-5.4, 5.34, 27.61], [-1.15, 8.35, 27.63], [-4.65, 8.09, 27.59], [-6.02, 0.46, 25.8], [-7.18, 6.31, 25.8], [-3.62, 6.6, 25.8], [-5.41, 5.32, 23.98], [-1.16, 8.36, 24.01], [-4.67, 8.09, 24.0], [-6.03, 0.48, 22.15], [2.21, 6.28, 22.17], [-3.62, 6.62, 22.17], [-5.37, 5.32, 20.49], [-1.05, 8.56, 20.33], [-4.74, 8.02, 20.4], [-3.32, 2.36, 31.15], [1.24, 5.59, 31.45], [-2.64, 5.07, 31.12], [-0.75, 6.4, 29.54], [-5.13, 3.31, 29.42], [-1.52, 3.64, 29.47], [-3.31, 2.37, 27.61], [0.95, 5.38, 27.63], [-2.55, 5.13, 27.59], [-0.78, 6.39, 25.8], [-5.08, 3.34, 25.8], [-1.53, 3.63, 25.8], [-3.31, 2.39, 23.99], [0.97, 5.37, 23.98], [-2.56, 5.12, 24.0], [-0.74, 6.42, 22.2], [-5.13, 3.28, 22.16], [-1.46, 3.64, 22.12], [-3.28, 2.36, 20.46], [1.16, 5.54, 20.18], [-2.55, 5.14, 20.53]], "relaxed_positions_A": [[-6.28, 2.22, 6.95], [-4.71, 0.0, 7.18], [-3.14, 8.89, 9.28], [-4.71, 2.22, 9.24], [-6.28, 2.22, 11.46], [-4.71, 0.0, 11.46], [-6.27, 0.0, 13.65], [-4.72, 2.25, 13.69], [-6.35, 2.24, 15.92], [-4.78, 0.07, 15.88], [-6.18, -0.02, 18.35], [-4.78, 2.37, 18.08], [-6.28, 6.67, 6.95], [-4.71, 4.44, 7.18], [-6.28, 4.44, 9.28], [-4.71, 6.66, 9.24], [-6.28, 6.67, 11.46], [-4.71, 4.44, 11.46], [-6.28, 4.46, 13.66], [-4.69, 6.66, 13.68], [-6.24, 6.67, 15.88], [-4.71, 4.48, 15.86], [-6.43, 4.4, 17.94], [-4.74, 6.72, 18.18], [-3.14, 2.22, 6.95], [-1.57, 0.0, 7.18], [0.0, 8.89, 9.28], [-1.57, 2.22, 9.24], [-3.14, 2.22, 11.46], [-1.57, 0.0, 11.46], [-3.16, -0.0, 13.7], [-1.57, 2.19, 13.69], [-3.13, 2.23, 15.92], [1.59, 8.86, 15.87], [-3.15, 0.01, 18.0], [-1.55, 2.1, 18.17], [-3.14, 6.67, 6.95], [-1.57, 4.44, 7.18], [-3.14, 4.44, 9.28], [-1.57, 6.66, 9.24], [-3.14, 6.67, 11.46], [-1.57, 4.44, 11.46], [-3.13, 4.45, 13.68], [-1.57, 6.67, 13.72], [-3.08, 6.68, 16.0], [-1.55, 4.41, 15.84], [-3.11, 4.5, 18.06], [-1.0, 6.46, 19.19], [-0.0, 2.22, 6.95], [-7.86, 0.0, 7.18], [-6.28, 8.89, 9.28], [-7.86, 2.22, 9.24], [0.0, 2.22, 11.46], [-7.86, 0.0, 11.46], [-6.26, 8.88, 13.68], [-7.86, 2.23, 13.67], [0.04, 2.2, 15.93], [-4.62, 8.87, 15.86], [-9.31, 0.02, 17.97], [-8.02, 2.22, 18.78], [-0.0, 6.67, 6.95], [-7.86, 4.44, 7.18], [0.0, 4.44, 9.28], [1.57, 6.66, 9.24], [0.0, 6.67, 11.46], [-7.86, 4.44, 11.46], [-0.02, 4.45, 13.64], [1.56, 6.68, 13.7], [-0.06, 6.67, 16.02], [1.52, 4.47, 15.8], [-0.06, 4.3, 18.07], [1.68, 6.65, 18.11], [1.91, 8.31, 31.21], [-6.1, 2.64, 31.51], [-0.55, 2.12, 31.18], [-8.08, 3.46, 29.6], [-3.04, 0.36, 29.48], [-8.85, 0.7, 29.53], [1.93, 8.32, 27.67], [-6.39, 2.44, 27.69], [-0.46, 2.18, 27.65], [-8.11, 3.44, 25.86], [-2.99, 0.4, 25.86], [-8.86, 0.69, 25.86], [1.91, 8.3, 24.05], [-6.36, 2.48, 24.03], [-0.45, 2.18, 24.02], [-8.06, 3.45, 22.06], [-3.06, 0.36, 22.27], [-8.87, 0.69, 22.15], [1.81, 8.31, 20.52], [-6.09, 2.54, 20.16], [-0.49, 2.11, 20.37], [-5.42, 5.34, 31.21], [-0.86, 8.57, 31.51], [-4.74, 8.05, 31.18], [-5.99, 0.5, 29.6], [2.2, 6.29, 29.48], [-3.61, 6.62, 29.53], [-5.4, 5.36, 27.67], [-1.15, 8.36, 27.69], [-4.65, 8.11, 27.65], [-6.02, 0.48, 25.86], [-7.18, 6.32, 25.86], [-3.62, 6.62, 25.86], [-5.43, 5.34, 24.03], [-1.14, 8.39, 24.06], [-4.67, 8.11, 24.04], [-6.02, 0.5, 22.19], [2.19, 6.29, 22.19], [-3.63, 6.64, 22.2], [-5.37, 5.35, 20.53], [-1.08, 8.52, 20.38], [-4.74, 8.06, 20.41], [-3.32, 2.38, 31.21], [1.23, 5.61, 31.51], [-2.64, 5.08, 31.18], [-0.75, 6.42, 29.6], [-5.13, 3.32, 29.48], [-1.52, 3.66, 29.53], [-3.31, 2.39, 27.67], [0.94, 5.4, 27.69], [-2.56, 5.15, 27.65], [-0.78, 6.4, 25.86], [-5.08, 3.36, 25.86], [-1.53, 3.65, 25.86], [-3.32, 2.39, 24.04], [1.0, 5.4, 24.03], [-2.55, 5.15, 24.05], [-0.75, 6.43, 22.23], [-5.13, 3.3, 22.2], [-1.48, 3.65, 22.16], [-3.29, 2.34, 20.51], [1.11, 5.56, 20.21], [-2.57, 5.16, 20.54]], "largest_force_eV_per_A": 0.019}, "notes_on_the_results": {"warnings": ["The joined cell has rearranged, moving an atom of Pd in MgPd by 1.2 Å, and another search could end elsewhere."]}, "run_times": ["structure search with the learned potential PET-MAD and D3 (135 atoms): 193 s on 16 vCPUs (AMD EPYC).", "r²SCAN+rVV10 relaxation of a slab in our DFT code, 3 runs (63 to 135 atoms): 67 to 302 s each on 16 vCPUs (Intel Xeon).", "r²SCAN+rVV10 single point of a slab in our DFT code, 3 runs (63 to 135 atoms): 95 to 420 s each on 16 vCPUs (Intel Xeon)."]}